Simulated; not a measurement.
{"formula": "Sr2RuH6", "space_group": "Fm-3m", "property": "Seebeck coefficient against doping and temperature", "of": {"carriers": "electrons"}, "method": {"name": "Boltzmann equation at a constant relaxation time, on HSE06's bands with spin–orbit coupling, as our own script fitted them to its levels and r²SCAN's", "program": "The DFT code and BoltzTraP2 26.3.1", "known_error": "In our only tests with gaps over 1 eV in r²SCAN, on three oxides and TiCoSb, whose gaps reach 2.2 eV, it fell short of all 14 measured coefficients, typically by a third."}, "notes": ["BoltzTraP2 interpolated the bands from 69 k-points that symmetry leaves distinct, and misses further points near the edges by about 1 meV.", "Each mass is that of one parabolic band with as many electrons and the same conductivity or Seebeck coefficient.", "While one sign of carrier conducts, the coefficient depends on how the relaxation time changes with energy, and not on its length. The second set of values has scattering in proportion to the density of states, which in doped crystals missed measurements by more, nearly always falling short, and sometimes had the wrong sign.", "The highest power factor is sought among the dopings of 10¹⁷ to 10²¹ per cm³ that give the coefficient the carriers' own sign, and leave the Fermi level within 0.5 eV of the gap.", "Doping only moves the Fermi level in the static crystal's bands, which is crude at 10²¹ per cm³. Phonon drag and polarons are left out, and whether the crystal can be so doped or so heated isn't calculated.", "The remaining notes are on the crystal's structure and ground state.", "The gap in r²SCAN is typically 20 to 30% too narrow, by our tests."], "structure": {"cell": {"a": 7.591}, "sites": [["Sr", "8c", 0.25, 0.25, 0.25], ["Ru", "4a", 0, 0, 0], ["H", "24e", 0.2261, 0, 0]], "relaxed_in": "r²SCAN", "starting_structure": "a measured one from the Crystallography Open Database"}, "values": {"net_doping_per_cm3": [1e+18, 1e+19, 1e+20, 1e+21], "seebeck_coefficient_microvolt_per_K": {"300 K": [-554, -357, -172, -52], "600 K": [-648, -450, -257, -98], "900 K": [-704, -506, -310, -136]}, "seebeck_coefficient_with_scattering_by_density_of_states_microvolt_per_K": {"300 K": [-500, -305, -128, -22], "600 K": [-590, -393, -202, -50], "900 K": [-644, -446, -251, -84]}, "conductivity_over_relaxation_time_1e18_per_ohm_m_s": {"300 K": [0.036, 0.36, 3.6, 31], "600 K": [0.034, 0.34, 3.3, 30], "900 K": [0.031, 0.31, 3.1, 28]}, "fermi_level_above_the_conduction_band_bottom_eV": {"300 K": [-0.1, -0.04, 0.03, 0.2], "600 K": [-0.26, -0.14, -0.01, 0.19], "900 K": [-0.44, -0.26, -0.08, 0.16]}, "conductivity_mass_in_electron_masses": {"300 K": [0.77, 0.78, 0.79, 0.91], "600 K": [0.83, 0.83, 0.84, 0.96], "900 K": [0.9, 0.9, 0.91, 1.0]}, "seebeck_mass_in_electron_masses": {"300 K": [1.6, 1.6, 1.6, 1.7], "600 K": [1.7, 1.7, 1.7, 1.8], "900 K": [1.7, 1.7, 1.7, 1.8]}, "highest_power_factor_over_relaxation_time_1e10_W_per_m_K2_s": {"300 K": 11, "600 K": 30, "900 K": 51}, "doping_at_that_power_factor_per_cm3": {"300 K": 2e+20, "600 K": 5e+20, "900 K": 8e+20}, "seebeck_coefficient_at_that_power_factor_microvolt_per_K": {"300 K": -130, "600 K": -136, "900 K": -148}, "gap_of_these_bands_eV": 3.55}, "ground_state": {"method": "r²SCAN", "program": "dft", "energy_above_hull_meV_per_atom": 0, "magnetic_order": "none"}, "notes_on_the_results": {"notes": ["The bands are r²SCAN's, corrected by a fit to HSE06's own levels at 56 k-points. Near the edges the fit misses a point that is left out of it by about 1 meV, on average.", "The bands have a gap of 3.55 eV, against a gap of 2.49 eV in r²SCAN with spin–orbit coupling.", "Within 0.3 eV of their bottom, the conduction bands have minima at X (3 valleys). Valleys with a barrier of under 15 meV between them count as one."]}, "run_times": {"this_property": ["r²SCAN+SOC single point with band energies, 4 runs (9 atoms, 5×5×5 k-mesh): from 7 s (bands at 3 k-points) to 13 s (bands at 16 k-points) on 4 vCPUs, summing to 38 s.", "r²SCAN+SOC single point with band energies (9 atoms, 5×5×5 k-mesh, bands at 70 k-points): 7 s on 16 vCPUs (AMD EPYC).", "Gaussian-process model of a hybrid's correction to the bands, 3 runs: 1 to 2 s each on 4 vCPUs (AMD EPYC), summing to 4 s.", "HSE06+SOC single point with band energies, 2 runs (9 atoms, 4×4×4 k-mesh, light settings): 22 s (bands at 20 k-points) and 26 s (bands at 28 k-points) on 16 vCPUs (AMD EPYC).", "BoltzTraP2, band interpolation and Boltzmann transport (9 atoms, 4 bands, 69 irreducible k-points): 6 s on 4 vCPUs (AMD EPYC).", "BoltzTraP2, band interpolation and search for valleys (9 atoms, 4 bands, 69 irreducible k-points): 3 s on 4 vCPUs (AMD EPYC).", "Together these used 18 vCPU-minutes."]}}